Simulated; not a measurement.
{"formula": "SrRh2Ir", "space_group": "R-3m", "property": "relaxed structure and formation energy", "method": {"name": "r²SCAN", "program": "our DFT code", "known_error": "On alloys and other crystals with few anions or none in our tests, it missed measured formation enthalpies by 0.05 eV per atom and volumes by 1.5% on average. Its competing phases and elements may have used any of our builds. Put on one zero, their energies agreed within 0.13 meV per atom in nine of ten, but about one magnetic run in fifty ended in another state."}, "notes": ["A learned potential took the relaxation's first steps, and DFT finished it. No distortion of lower symmetry was looked for, except any that an order of spins or orbitals brings, so the crystal may be unstable against one.", "The values with spin–orbit coupling rest on a further run, with no atom moved and the spins started along c. All the others leave it out. In our tests on six compounds, our DFT code and VASP differed by 0.01 eV per atom on average in the coupling's effect on the formation energy.", "The hull is built from a list of measured and predicted phases of these elements, in the same method. Most of those were relaxed by a learned potential and then loosely by DFT, which in a few left the potential's cell as it was.", "In our tests the cohesive energies of 22 transition metals missed by 0.4 eV per atom on average, and a compound carries its elements' errors in proportion.", "The states at the Fermi level are averaged over about 0.1 eV.", "A label such as Sr1 counts that element's sites, in the structure's order.", "The formation energy is relative to fcc Sr (ferromagnetic in r²SCAN, unlike the real metal; the moments lower that metal by about 8 meV per Sr atom), fcc Rh and fcc Ir.", "Our list of phases has no other structure of this formula, so none was compared."], "caution": "Some of these results are doubtful; see the notes after them.", "values": {"formation_energy_eV_per_atom": -0.157, "energy_above_hull_meV_per_atom": 89, "cohesive_energy_eV_per_atom": 5.11, "band_gap_eV": 0.0, "states_at_fermi_level_per_eV_per_atom": 1.06, "unenhanced_sommerfeld_coefficient_mJ_per_K2_per_mol_of_atoms": 2.5, "density_g_per_cm3": 10.88, "volume_Å3_per_atom": 18.52, "magnetic_order": "ferromagnetic", "kind_of_order_is_decided_in_this_method": false, "net_moment_μB_per_formula_unit": 0.26, "formation_energy_with_spin_orbit_eV_per_atom": -0.168, "band_gap_with_spin_orbit_eV": 0.0, "dimensions_of_bonding": 3, "is_polar": false, "nearest_neighbours_Å": {"Rh–Ir": 2.54, "Sr–Ir": 3.15, "Sr–Rh": 3.16}, "neighbours": {"Sr1": "6 Ir at 3.15 Å, 12 Rh at 3.41 Å and 2 Sr at 3.65 Å", "Sr2": "9 Rh (6 at 3.16 and 3 at 3.36 Å), 3 Ir at 3.22 Å and 4 Sr (3 at 3.42 and 1 at 3.65 Å)", "Rh": "3 Ir (1 at 2.54, 1 at 2.64 and 1 at 2.72 Å), 4 Rh (2 at 2.61 and 2 at 2.84 Å) and 5 Sr (2 at 3.16, 1 at 3.36 and 2 at 3.41 Å) [icosahedron]", "Ir1": "6 Rh at 2.72 Å and 6 Sr at 3.22 Å [icosahedron]", "Ir2": "6 Rh (3 at 2.54 and 3 at 2.64 Å), 3 Sr at 3.15 Å and 3 Ir at 3.15 Å"}, "lowest_mixture_of_other_formulas": [{"formula": "SrIr2", "space_group": "P4_132", "share_of_atoms": 0.375, "formation_energy_eV_per_atom": -0.379, "structure_is_from": "our own calculations"}, {"formula": "SrRh2", "space_group": "Fd-3m", "share_of_atoms": 0.375, "formation_energy_eV_per_atom": -0.278, "structure_is_from": "the Materials Project"}, {"formula": "Rh", "share_of_atoms": 0.25}], "energy_above_that_mixture_meV_per_atom": 89}, "structure": {"cell": {"a": 5.45, "c": 25.918}, "sites": [["Sr", "3a", 0, 0, 0], ["Sr", "6c", 0, 0, 0.1408], ["Rh", "18h", 0.1598, 0.8402, 0.4125], ["Ir", "3b", 0, 0, 0.5], ["Ir", "6c", 0, 0, 0.329]], "relaxed_in": "r²SCAN", "before_relaxation": {"source": "a calculated one from the Alexandria database", "space_group": "R-3m", "cell": {"a": 5.476, "c": 26.225}, "sites": [["Sr", "3a", 0, 0, 0], ["Sr", "6c", 0, 0, 0.1407], ["Rh", "18h", 0.1619, 0.8381, 0.4131], ["Ir", "3b", 0, 0, 0.5], ["Ir", "6c", 0, 0, 0.3305]]}}, "notes_on_the_results": {"notes": ["The magnetic order is undecided, since the lowest states are too close to rank with confidence. DFT often gives a metal weak moments that the real one lacks, so this one's may not be real.", "Its states at the Fermi level have no value with spin–orbit coupling, since the ground state and the further runs with it and without it don't all have the same net moment, which may or may not be the coupling's doing.", "The moments vanish in a run with spin–orbit coupling, so the magnetic order that is given may exist only without it."]}, "run_times": {"relaxation_and_ground_state": ["The learned potential PET-MAD, first guess at the structure, which DFT may not use (12 atoms): 9 s on 4 vCPUs (AMD EPYC).", "Our DFT code, r²SCAN single point, 13 runs (12 atoms): from 12 s (200 k-points, light settings) to 79 s (196 k-points, spin-polarised, light settings) on 4 vCPUs (Intel Xeon), summing to 8.8 min.", "Our DFT code, r²SCAN single point, 10 runs (spin-polarised): from 12 s (24 atoms, 98 k-points, light settings) to 2.3 min (24 atoms, 256 k-points) on 16 vCPUs, summing to 9.6 min.", "Our DFT code, r²SCAN relaxation, 2 runs (12 atoms, 196 k-points, spin-polarised, 6 steps): 35 to 37 s each on 16 vCPUs (Intel Xeon).", "Our DFT code, r²SCAN single point with band energies (12 atoms, 500 k-points, bands at 98 k-points, spin-polarised): 17 s on 16 vCPUs (AMD EPYC).", "Our DFT code, r²SCAN single point with density of states (12 atoms, 108 k-points, 864-point k-mesh for the density of states, spin-polarised): 24 s on 16 vCPUs (Intel Xeon).", "Our DFT code, r²SCAN+SOC single point with density of states, 2 runs (12 atoms, 108 k-points, 864-point k-mesh for the density of states): 44 to 64 s each on 16 vCPUs (Intel Xeon).", "Our DFT code, r²SCAN+SOC single point with density of states (12 atoms, 108 k-points, 864-point k-mesh for the density of states): 9.9 min on 16 vCPUs (Intel Xeon).", "Together these used 6.8 vCPU-hours."]}}